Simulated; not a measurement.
{"property": "migration barrier of a dopant or an impurity", "host": "Ru", "host_structure": "hcp", "guest": "Cr", "defect": "Cr on a site of Ru, paired with a vacancy of Ru", "definition": "The highest point of the lowest path that was found on which the guest can travel without end in at least one direction, counted from the defect's lowest form (a form is a relaxed local minimum). As for diffusion in equilibrium, the path needn't pass through that form, though a guest that starts there has to get out of it first. Only paths on which the vacancy stays within 3.8 Å of the guest's site count, so the path has any way that the vacancy needs round the guest as well as their exchange. It leaves out the energy to form the vacancy.", "method": "Plane-wave PAW DFT in our DFT code, on the host's r²SCAN lattice, with the supercell fixed and all atoms free. Forms were relaxed from many starts and joined by climbing-image elastic bands, in r²SCAN at 420 eV, in 96 sites with 2×2×2 k-points. In all it took 9 relaxations and 16 bands in r²SCAN. r²SCAN's barrier is from single points on the deciding structures, at 520 eV with 4×4×4 k-points. The moments were free, from one start in which none was reversed. There is no zero-point, thermal, spin–orbit or added dispersion term.", "known_errors": "r²SCAN missed 10 measured activation energies of solutes in Cu and Al by 0.23 eV on average (at worst 0.56 too low). No other host was checked. The search can miss a lower form or path. A second one, with other random starts and twice the effort, moved 3 of 97 barriers by over 0.1 eV. VASP, on the same structures, came within 0.02 eV of 18 r²SCAN barriers of closed-shell defects in hosts with a gap, on average, and 0.11 at worst.", "migration_barrier_eV": {"r2SCAN": 2.06}, "r2SCAN_barrier_is_for_travel": "in all three dimensions", "highest_hop_in_which_the_guest_moves": {"top_over_the_lowest_form_eV": {"r2SCAN": 1.3}, "top_over_its_own_lower_end_in_r2SCAN_as_relaxed_eV": 1.3}, "diffusion_by_thermal_vacancies": {"about": "The activation energy is the formation energy, less the binding (positive if they attract), plus the migration barrier, all in r²SCAN.", "r2SCAN_vacancy_formation_eV": 2.89, "r2SCAN_binding_of_the_lowest_pair_eV": -0.01, "r2SCAN_activation_energy_eV": 4.96}, "directions": {"about": "These are r²SCAN's as relaxed, and those by extent count from form A. Directions and planes are in the conventional cell, and stand for their equivalents, which together may span more dimensions than one path does. All but the lowest had a lighter search, and so are upper bounds.", "r2SCAN_barriers_by_extent_of_travel_eV": {"in all three dimensions": 2.08}}, "path": {"about": "Structures and energies here are r²SCAN's as relaxed, before the final single points, and energies count from form A. A letter stands for all of a form's copies by symmetry, and a hop may be taken either way. Up to five of the lowest forms are listed, with those on the path. Other atoms than those named may lie well off their sites.", "forms": {"A": {"r2SCAN_energy_eV": 0.0, "is": "Cr on a site of Ru, with a site of Ru empty 3.8 Å from its own. Nearest to the guest are 12 Ru at 2.61 to 2.71 Å."}, "B": {"r2SCAN_energy_eV": 0.0, "is": "Cr on a site of Ru, with a site of Ru empty 2.6 Å from its own. Nearest to the guest are 11 Ru at 2.63 to 2.73 Å."}, "C": {"r2SCAN_energy_eV": 0.05, "is": "Cr on a site of Ru, with a site of Ru empty 2.7 Å from its own. Nearest to the guest are 11 Ru at 2.63 to 2.75 Å."}}, "hops": [{"hop": 1, "between": ["B", "C"], "largest_moves": "Ru by 2.6 Å", "r2SCAN_energies_along_it_eV": [0.0, 0.46, 1.54, 2.08, 1.54, 0.48, 0.1], "is_the_highest": true, "its_moments_or_occupations_change_on_the_way": true}, {"hop": 2, "between": ["B", "B"], "largest_moves": "Cr by 2.6 Å", "r2SCAN_energies_along_it_eV": [0.0, 0.3, 1.02, 1.31, 0.98, 0.29, 0.0]}], "a_sequence_of_hops_that_repeats": [1, 1, 2], "at_the_highest_saddle": "Nearest to the guest are 1 Ru at 2.30 Å and 10 Ru at 2.51 to 2.88 Å.", "r2SCAN_top_of_the_lowest_path_found_that_passes_through_A_as_relaxed_eV": 2.3}, "r2SCAN_as_relaxed_by_sites_in_the_supercell_eV": {"96": 2.08}, "structures": {"about": "The cells are the host's r²SCAN ones. The atoms are those within 4.5 Å of the guest, in Å from it, as r²SCAN relaxed them. The saddle needn't lie beside the lowest form.", "space_group": "P6_3/mmc (194)", "conventional_cell_ang": [[2.704, 0.0, 0.0], [-1.352, 2.342, 0.0], [0.0, 0.0, 4.261]], "supercell_ang": [[10.817, 0.0, 0.0], [-5.408, 9.368, 0.0], [0.0, 0.0, 12.784]], "lowest_form": ["Cr 0.00 0.00 0.00", "Ru 1.34 -0.76 2.11", "Ru 1.34 -0.77 -2.12", "Ru -1.36 -0.77 2.11", "Ru -0.01 1.56 2.11", "Ru -0.01 1.56 -2.12", "Ru -1.36 -0.77 -2.13", "Ru -1.35 -2.34 -0.01", "Ru 1.38 2.32 0.01", "Ru 1.34 -2.34 -0.01", "Ru -2.70 0.01 -0.01", "Ru 2.70 0.04 0.00", "Ru -1.36 2.34 -0.01", "Ru -0.01 -3.11 2.12", "Ru 2.69 1.56 -2.14", "Ru -0.01 -3.11 -2.14", "Ru -2.72 1.56 2.12", "Ru -2.72 1.56 -2.14", "Ru 0.00 0.00 4.23", "Ru 0.00 0.00 -4.26"], "highest_saddle": ["Cr 0.00 0.00 0.00", "Ru 1.98 -0.36 1.12", "Ru -1.23 -0.81 -2.04", "Ru 0.14 1.54 -2.02", "Ru 1.51 -0.78 -1.96", "Ru -2.60 -0.02 0.09", "Ru -1.20 2.31 0.10", "Ru -1.19 -0.79 2.20", "Ru -1.20 -2.36 0.11", "Ru 0.17 1.51 2.21", "Ru 1.52 2.28 0.11", "Ru 1.46 -2.48 0.03", "Ru -2.56 1.54 -2.04", "Ru -2.55 1.55 2.23", "Ru 0.12 -3.16 -2.05", "Ru 2.85 1.51 -2.02", "Ru 0.15 -3.14 2.23", "Ru 2.88 1.63 2.30", "Ru 0.16 -0.03 -4.14", "Ru 0.18 -0.04 4.35", "Ru -3.92 -0.80 -2.04"]}, "warnings_in_any_run_including_those_set_aside": {"cutoff_below_recommended": "The cutoff of 420 eV is below the recommended 500 eV.", "lost_moment": "An atom or the cell lost its initial magnetic moment.", "changed_spin": "The magnetic moment of an atom or the cell changed by 1.6 Bohr magnetons between two SCF runs.", "neb_end_point": "The last end point has a residual force of 0.156 eV/Å, so the barrier from this end point is underestimated.", "neb_electronic_states": "The barrier may be based on energies from two different electronic states."}, "run_times": ["a stretch of the search, which is many r²SCAN relaxations and elastic bands, in our DFT code, 3 runs (95 atoms): 1,040 to 6,848 s each on 32 vCPUs (AMD EPYC).", "r²SCAN single point, at the higher cutoff and on the finer mesh, in our DFT code, 5 runs (95 atoms): 490 to 722 s each on 16 vCPUs (AMD EPYC).", "r²SCAN single point, at the higher cutoff and on the finer mesh, in our DFT code, 5 runs (95 atoms): 340 to 505 s each on 32 vCPUs (AMD EPYC).", "r²SCAN relaxation and single point of a cell without the pair, in our DFT code, 3 runs (95 to 96 atoms): 349 to 827 s each on 16 vCPUs (AMD EPYC).", "r²SCAN relaxation and single point of a cell without the pair, in our DFT code (96 atoms): 438 s on 32 vCPUs (AMD EPYC)."]}